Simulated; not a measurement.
{"material": "amorphous SiO₂/largely crystalline HfO₂ with an oxide layer of 50% Al and 50% Y", "family": "dipole layers between amorphous silica and largely crystalline hafnia", "design": {"dopant": "Y", "codopant": "Al", "share": 50}, "added_cations_1e14_per_cm2": {"Al": 3.63, "Y": 3.63}, "method": "Learned potentials made this structure. NEP89 quenched the two films, and PET-MAD relaxed them, and then, with every mass set to 25 u, melted the middle of the stack at 5000 K, held it at 3200 K for 4.5 ps, cooled it to 1400 K in 9 ps and then to 100 K, and relaxed it. r²SCAN at 500 eV (PAW, Γ point, dipole correction) then relaxed it for up to 12 steps, towards 0.12 eV/Å. Atoms tagged 0 stayed where the potentials put them, and those tagged 2 moved as one body. The undoped stacks' and crystalline oxides' values were calculated beforehand in the DFT code, with the same PAW files. A threshold shift is the vacuum step of a blank, which is the same stack with a layer of HfO₂, less this stack's.", "check_against_measurements": "This method missed its check: for six elements, differences between mean shifts were 0.32 V off, where 0.25 was allowed and predicting no change gives 0.44. That supports a large change's direction, and not its size. The other quantities are unchecked. Measured with Al alone, in other stacks: +40 mV for each 10¹⁴/cm² (Suarez-Segovia et al., IEEE Electron Device Letters), and +0.12 V for 0.56 nm of its oxide (Zheng et al., IEEE Transactions on Electron Devices, 2022). Measured with Y alone, in other stacks: −0.14 V for 0.1 nm of its oxide, and −0.22 V for 0.7 nm (Zheng et al., IEEE Transactions on Electron Devices, 2022).", "limits": "There is no silicon channel, gate metal or fixed charge, and the layer was put at the interface by hand. The potentials have no explicit long-range electrostatics. PET-MAD's energies favour large dipoles more than r²SCAN's do, so it probably exaggerates differences between layers. The slab's free faces can set its gap. The melt's height is fixed by an assumed volume for each oxide, which the added thickness mostly repeats.", "note": "This is one small glass. Its step scatters from glass to glass by 0.6 to 1.2 V, depending on the layer, so only the mean of many is a prediction. A state's shares are as the DFT code divides it among the atoms, and another division would give other shares.", "zero_of_the_shifts": "The blank only adds HfO₂ to HfO₂, which should shift nothing, yet its vacuum step lies 0.26 ± 0.05 V from that of the stack with no layer, for an unknown cause. So the zero of these shifts is unsure by about that much, and those from the blank were mostly more negative than the measured ones. This layer's mean shift is negative from the blank and positive from the stack with no layer, so the calculation doesn't show which way it moves a threshold.", "threshold_shift_of_all_cells_V": {"mean": -0.181, "standard_error": 0.07, "cells": 128, "mean_from_the_stack_with_no_layer": 0.084}, "r2SCAN": {"vacuum_step_hafnia_less_silica_eV": -0.802, "slab_gap_eV": 4.5, "highest_filled_state_shares": {"O": 0.95, "Si": 0.01, "Hf": 0.02, "Y": 0.02, "Al": 0.01}, "lowest_empty_state_shares": {"O": 0.41, "Si": 0.0, "Hf": 0.59, "Y": 0.0, "Al": 0.0}, "threshold_shift_V": -1.104, "largest_force_left_eV_per_angstrom": 0.174, "dopants": {"Al": {"effective_coordination_number": 4.41, "oxygen_bond_angstrom": 1.819, "share_of_its_oxygens_on_Si": 0.5, "share_of_its_oxygens_on_Hf": 0.36}, "Y": {"effective_coordination_number": 4.82, "oxygen_bond_angstrom": 2.26, "share_of_its_oxygens_on_Si": 0.59, "share_of_its_oxygens_on_Hf": 0.29}}, "Si_O_Si_bridges": 41, "oxygens_on_one_Si": 14, "O_O_bonds": 0}, "structure_from_the_learned_potentials": {"cell_angstrom": [10.5, 10.5, 29.0], "elements": "O O O O O Si O Si O O O O Si O Si O Si O Si O O O O Si O Si Si Si O Si O O O Si O Si Si O Si Si O O Si O O Si O Si O O O O O O O Si Si O O O O Si O O O O O O Si O O Si O Hf O O O O Hf Hf O O Hf O O Hf O O Hf O Hf O O O O O Hf O Hf O O O O O O O Hf O O O Hf Hf Hf O O Hf O Hf Hf O O O Hf Hf Hf O O O O O O Hf Hf Hf O O Hf O O O O O O Hf Y Al Y O Al Al Y Y O O O O O O O O O O Al O", "tags": "00010111010101100110000000010110111000000010110111001100010111111011110112222121121122112121222212112222122121122112121222111122211211121111121211111111111111111111", "positions_angstrom": [[1.98, 3.914, 7.963], [7.871, 2.614, 8.081], [5.545, 5.747, 6.585], [4.251, 7.942, 12.481], [4.013, 0.08, 6.005], [3.088, 1.902, 11.593], [4.111, 2.525, 10.473], [1.917, 5.616, 11.059], [9.98, 6.447, 5.203], [7.367, 0.179, 12.204], [4.756, 4.007, 8.353], [1.192, 5.436, 12.506], [0.583, 4.335, 8.693], [7.128, 9.421, 9.982], [3.678, 7.325, 13.851], [0.914, 9.46, 8.942], [7.845, 2.907, 6.466], [2.379, 3.066, 12.455], [2.145, 10.431, 9.568], [8.814, 4.104, 5.945], [8.344, 1.584, 5.63], [6.611, 7.559, 8.262], [1.002, 4.284, 5.549], [5.262, 9.753, 6.621], [1.362, 9.98, 6.429], [8.335, 0.04, 6.153], [10.143, 5.045, 6.044], [7.187, 1.588, 12.907], [5.351, 8.254, 5.998], [7.104, 4.046, 11.422], [8.52, 2.248, 13.548], [2.798, 0.661, 8.256], [8.901, 6.358, 16.461], [8.25, 10.173, 10.92], [9.46, 9.346, 11.564], [9.176, 7.733, 5.842], [5.084, 4.227, 6.783], [10.095, 8.07, 7.138], [2.203, 3.553, 6.375], [0.196, 9.522, 7.494], [6.27, 3.27, 6.215], [4.989, 9.603, 8.208], [4.505, 1.399, 14.218], [9.394, 0.018, 7.408], [8.76, 1.014, 10.089], [4.499, 4.017, 9.955], [2.123, 1.965, 6.07], [3.645, 8.076, 10.979], [1.123, 10.27, 14.694], [5.867, 4.653, 10.584], [6.756, 10.362, 6.492], [8.835, 9.25, 5.224], [4.943, 7.761, 10.097], [3.378, 5.69, 13.908], [10.26, 2.956, 8.865], [2.582, 0.539, 6.657], [6.294, 7.138, 6.715], [3.141, 9.504, 10.439], [7.734, 7.048, 6.034], [3.302, 4.947, 10.543], [8.367, 3.604, 10.47], [10.07, 7.16, 15.744], [7.787, 4.902, 12.59], [2.283, 7.193, 10.9], [1.926, 1.088, 10.727], [10.331, 5.324, 7.646], [6.453, 2.653, 11.965], [0.748, 5.124, 10.063], [8.805, 2.473, 9.389], [4.181, 2.941, 14.581], [3.7, 4.014, 5.967], [5.931, 8.666, 9.197], [4.107, 0.376, 15.357], [1.73, 7.364, 22.269], [5.227, 0.681, 23.797], [10.479, 0.994, 21.97], [5.226, 3.488, 23.735], [0.695, 4.437, 17.718], [8.73, 2.114, 22.264], [5.158, 1.052, 18.521], [3.512, 10.342, 18.011], [1.727, 0.681, 23.792], [3.468, 3.794, 19.654], [6.212, 1.397, 14.234], [5.231, 8.741, 23.743], [5.231, 7.365, 22.273], [3.413, 7.684, 18.048], [1.717, 10.17, 19.902], [3.48, 10.029, 23.368], [1.8, 7.605, 20.07], [10.481, 10.031, 23.366], [1.464, 4.287, 14.838], [3.479, 0.995, 21.977], [8.73, 5.928, 23.794], [5.225, 5.927, 23.796], [6.984, 8.773, 21.792], [1.809, 1.162, 18.381], [10.479, 6.247, 21.975], [8.554, 1.105, 18.482], [5.14, 10.16, 19.981], [1.728, 5.927, 23.79], [3.479, 6.248, 21.974], [1.726, 3.488, 23.729], [6.979, 6.249, 21.981], [8.991, 0.928, 16.454], [3.473, 3.517, 21.779], [10.477, 4.777, 23.359], [6.939, 2.438, 17.919], [10.479, 8.768, 21.788], [5.208, 4.92, 19.99], [0.093, 3.705, 19.639], [3.475, 4.778, 23.361], [5.228, 2.113, 22.268], [8.453, 2.339, 20.132], [6.839, 10.433, 18.176], [6.981, 10.031, 23.373], [3.545, 5.156, 18.056], [1.728, 2.113, 22.261], [6.941, 9.01, 19.68], [1.733, 8.739, 23.738], [8.728, 3.489, 23.733], [10.474, 3.519, 21.776], [1.769, 6.263, 18.263], [5.155, 6.346, 18.527], [0.107, 8.886, 19.608], [8.887, 10.022, 19.629], [6.977, 3.522, 21.782], [6.98, 0.998, 21.983], [8.731, 8.74, 23.746], [1.143, 1.796, 16.451], [2.061, 7.784, 13.862], [6.978, 4.778, 23.366], [6.949, 3.762, 19.612], [3.419, 8.995, 19.67], [8.599, 7.609, 20.133], [8.734, 0.682, 23.794], [8.455, 6.44, 18.376], [10.394, 1.977, 18.621], [5.308, 2.372, 20.074], [5.158, 7.628, 20.12], [10.189, 6.522, 14.186], [3.488, 8.771, 21.787], [1.832, 2.413, 20.11], [8.731, 7.367, 22.274], [9.681, 4.331, 13.365], [0.607, 3.482, 16.214], [7.764, 2.5, 15.67], [9.802, 8.729, 15.462], [2.95, 3.911, 13.884], [1.486, 6.076, 14.282], [2.882, 9.278, 15.986], [0.144, 8.895, 13.36], [10.428, 7.279, 18.386], [9.493, 3.701, 15.499], [1.177, 6.767, 16.151], [6.814, 7.678, 18.184], [3.537, 2.364, 18.194], [4.315, 7.869, 15.185], [0.717, 9.952, 17.608], [3.953, 1.03, 12.702], [1.726, 4.962, 19.901], [6.789, 5.166, 18.068], [0.108, 0.192, 16.073], [8.85, 4.796, 19.532]]}, "structure_after_r2SCAN": {"cell_angstrom": [10.5, 10.5, 29.0], "elements": "O O O O O Si O Si O O O O Si O Si O Si O Si O O O O Si O Si Si Si O Si O O O Si O Si Si O Si Si O O Si O O Si O Si O O O O O O O Si Si O O O O Si O O O O O O Si O O Si O Hf O O O O Hf Hf O O Hf O O Hf O O Hf O Hf O O O O O Hf O Hf O O O O O O O Hf O O O Hf Hf Hf O O Hf O Hf Hf O O O Hf Hf Hf O O O O O O Hf Hf Hf O O Hf O O O O O O Hf Y Al Y O Al Al Y Y O O O O O O O O O O Al O", "tags": "00010111010101100110000000010110111000000010110111001100010111111011110112222121121122112121222212112222122121122112121222111122211211121111121211111111111111111111", "positions_angstrom": [[1.98, 3.914, 7.963], [7.871, 2.614, 8.081], [5.545, 5.747, 6.585], [4.134, 8.005, 12.467], [4.013, 0.08, 6.005], [2.881, 1.972, 11.596], [3.939, 2.569, 10.495], [1.891, 5.732, 10.968], [9.98, 6.447, 5.203], [7.411, 0.004, 12.194], [4.756, 4.007, 8.353], [1.185, 5.586, 12.408], [0.583, 4.335, 8.693], [7.1, 9.507, 9.863], [3.49, 7.458, 13.838], [0.914, 9.46, 8.942], [7.845, 2.907, 6.466], [2.143, 3.145, 12.419], [2.11, 10.459, 9.56], [8.814, 4.104, 5.945], [8.344, 1.584, 5.63], [6.611, 7.559, 8.262], [1.002, 4.284, 5.549], [5.262, 9.753, 6.621], [1.362, 9.98, 6.429], [8.335, 0.04, 6.153], [10.143, 5.045, 6.044], [7.154, 1.476, 12.743], [5.351, 8.254, 5.998], [6.975, 3.915, 11.386], [8.465, 2.226, 13.281], [2.798, 0.661, 8.256], [8.218, 6.573, 15.934], [8.23, 10.191, 10.799], [9.496, 9.34, 11.22], [9.176, 7.733, 5.842], [5.084, 4.227, 6.783], [10.095, 8.07, 7.138], [2.203, 3.553, 6.375], [0.196, 9.522, 7.494], [6.27, 3.27, 6.215], [4.989, 9.603, 8.208], [4.393, 1.638, 14.151], [9.394, 0.018, 7.408], [8.698, 1.114, 10.115], [4.409, 4.021, 9.934], [2.123, 1.965, 6.07], [3.62, 8.152, 10.944], [0.707, 10.416, 14.552], [5.774, 4.609, 10.59], [6.756, 10.362, 6.492], [8.835, 9.25, 5.224], [4.948, 7.806, 10.12], [3.219, 5.855, 13.946], [10.26, 2.956, 8.865], [2.582, 0.539, 6.657], [6.294, 7.138, 6.715], [3.161, 9.604, 10.437], [7.734, 7.048, 6.034], [3.259, 5.022, 10.484], [8.377, 3.72, 10.496], [9.451, 7.328, 15.268], [7.445, 4.663, 12.722], [2.261, 7.289, 10.73], [1.784, 1.106, 10.703], [10.331, 5.324, 7.646], [6.45, 2.39, 11.607], [0.704, 5.147, 10.047], [8.786, 2.547, 9.402], [4.123, 3.221, 14.346], [3.7, 4.014, 5.967], [5.92, 8.674, 9.176], [3.986, 0.845, 15.491], [0.906, 7.741, 21.768], [4.403, 1.058, 23.295], [9.655, 1.372, 21.469], [4.402, 3.865, 23.233], [0.021, 4.802, 17.329], [7.906, 2.491, 21.763], [4.335, 1.408, 17.826], [2.588, 10.722, 17.562], [0.903, 1.059, 23.29], [2.694, 4.176, 19.158], [6.053, 1.515, 13.991], [4.407, 9.118, 23.242], [4.407, 7.742, 21.772], [2.592, 8.116, 17.56], [0.893, 10.535, 19.499], [2.656, 10.407, 22.867], [0.972, 7.99, 19.593], [9.657, 10.409, 22.865], [1.208, 4.489, 14.682], [2.655, 1.373, 21.475], [7.906, 6.306, 23.293], [4.401, 6.305, 23.295], [6.16, 9.15, 21.29], [0.956, 1.522, 18.037], [9.655, 6.625, 21.473], [7.825, 1.451, 17.934], [4.315, 10.55, 19.361], [0.904, 6.305, 23.288], [2.655, 6.626, 21.473], [0.902, 3.866, 23.228], [6.155, 6.626, 21.48], [8.318, 1.356, 15.921], [2.649, 3.895, 21.278], [9.653, 5.154, 22.858], [6.323, 2.869, 17.322], [9.655, 9.146, 21.287], [4.435, 5.301, 19.466], [-0.715, 4.131, 19.187], [2.652, 5.155, 22.859], [4.404, 2.491, 21.766], [7.664, 2.713, 19.626], [6.078, 10.847, 17.674], [6.157, 10.408, 22.871], [2.748, 5.566, 17.59], [0.904, 2.49, 21.759], [6.134, 9.429, 19.173], [0.909, 9.116, 23.237], [7.904, 3.867, 23.232], [9.65, 3.896, 21.274], [0.991, 6.655, 17.893], [4.385, 6.736, 18.0], [-0.774, 9.269, 19.124], [8.024, 10.435, 19.234], [6.154, 3.9, 21.28], [6.156, 1.376, 21.482], [7.907, 9.118, 23.245], [0.507, 2.041, 16.037], [1.878, 7.956, 13.752], [6.154, 5.156, 22.864], [6.166, 4.105, 19.07], [2.6, 9.383, 19.212], [7.807, 7.991, 19.616], [7.91, 1.059, 23.292], [7.663, 6.829, 17.842], [9.596, 2.484, 18.084], [4.535, 2.739, 19.454], [4.343, 8.007, 19.613], [9.856, 6.69, 13.743], [2.664, 9.149, 21.285], [1.008, 2.807, 19.652], [7.907, 7.745, 21.773], [9.576, 4.338, 12.961], [0.127, 3.761, 15.918], [7.27, 3.146, 15.192], [9.217, 8.898, 14.958], [2.73, 4.12, 13.794], [1.156, 6.279, 14.151], [2.51, 9.594, 15.658], [-0.078, 9.002, 13.11], [9.628, 7.662, 17.869], [9.153, 4.063, 15.025], [0.537, 6.988, 15.804], [6.042, 8.086, 17.678], [2.674, 2.747, 17.708], [4.06, 8.136, 15.146], [-0.41, 10.417, 17.358], [3.682, 1.095, 12.761], [0.956, 5.354, 19.514], [6.0, 5.555, 17.536], [-0.57, 0.534, 15.674], [8.052, 5.207, 19.009]]}, "run_times": ["melt and quench of 2 cells with the learned potential PET-MAD, 64 runs (164 atoms): 1,967 to 5,320 s each on 4 vCPUs (AMD EPYC, Intel Xeon).", "r²SCAN relaxation, 128 runs (164 atoms): 101 to 835 s each on 16 vCPUs (AMD EPYC, Intel Xeon).", "HSE06 single point, 4 runs (164 atoms): 487 to 615 s each on 16 vCPUs (AMD EPYC)."]}